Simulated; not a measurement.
{"formula": "Ga3AlAs4", "space_group": "P-43m", "property": "point defect", "of": {"defect": "As on Al's site"}, "method": {"name": "r²SCAN supercell at one k-point, searched from several starting structures in PBEsol, corrected for its size, and set against HSE06's band edges, with the energies of the states that are stable or nearly so from a larger supercell of 96 atoms", "program": "VASP 6.6.1, with our DFT code for the band edges and the permittivity, and pydefect 0.10.1 for the correction", "known_error": "This sort of defect wasn't checked systematically, but donors' levels deeper than 0.1 eV were 0.4 eV from measured ones on average, and anion vacancies' 0.6 eV; formation energies were 0.5 eV off for Schottky and Frenkel pairs, nearly all in halides, and a like calculation of neutral oxygen vacancies was 0.8 eV off; those tests had no larger supercell."}, "notes": ["Only the nearest neighbours are listed, so longer bonds may be left out.", "The remaining notes are on the crystal's structure and ground state.", "The gap in r²SCAN is typically 20 to 30% too narrow, by our tests."], "caution": "Some of these results are doubtful; see the notes after them.", "structure": {"cell": {"a": 5.671}, "sites": [["Ga", "3c", 0, 0.5, 0.5], ["Al", "1a", 0, 0, 0], ["As", "4e", 0.2498, 0.2498, 0.2498]], "relaxed_in": "r²SCAN", "starting_structure": "an ordered model of a disordered alloy, made by putting other elements into a structure from the Materials Project or the Crystallography Open Database and relaxing it with the learned potential PET-OMat"}, "values": {"host_band_gap_eV": 1.66, "stable_charges": [2, 1, 0], "transition_levels": [{"charges": "+2/+1", "above_valence_band_eV": 0.51, "below_conduction_band_eV": 1.15}, {"charges": "+1/0", "above_valence_band_eV": 0.97, "below_conduction_band_eV": 0.69}], "formation_energy_with_fermi_level_at_valence_band_top_eV": {"+2": 0.22, "+1": 0.73, "0": 1.71, "-1": 3.55, "-2": 5.52}, "formation_energy_with_fermi_level_in_mid_gap_eV": 1.56, "growth_for_these_energies": {"favours_the_defect": "most", "chemical_potentials_from_elements_at_0_K_eV": {"As": 0.0, "Al": -1.25}, "in_equilibrium_with": ["elemental As", "solid GaAs from the Materials Project"]}, "opposite_growth": {"chemical_potentials_from_elements_at_0_K_eV": {"As": -0.91, "Al": -0.34}, "in_equilibrium_with": ["elemental Ga", "solid AlAs from the Materials Project"], "adds_to_formation_energy_eV": 1.81}, "unpaired_electrons": {"+2": 0, "+1": 1, "0": 0}, "capture_of_a_carrier": {"charge_before": 0, "captures": "hole", "zero_phonon_line_eV": 0.97, "relaxation_energy_eV": 0.1, "mean_phonon_energy_meV": null, "huang_rhys_factor": null, "classical_barrier_to_nonradiative_capture_eV": null, "emission_peak_if_radiative_eV": 0.87, "emission_width_at_300_K_eV": 0.17}}, "ground_state": {"method": "r²SCAN", "program": "our DFT code", "energy_above_hull_meV_per_atom": 3, "magnetic_order": "none"}, "notes_on_the_results": {"notes": ["Charges from +2 to −2 were calculated, in a supercell of 48 atoms whose images lie 9.8 Å apart. There, at one mean-value k-point, away from Γ, VASP relaxed 14 defect structures with PBEsol, and then, with r²SCAN, the best at each charge that the defect held. A relaxation stops, often at its first step in the second functional, once it is predicted to gain under 4 meV more in the first or 8 meV in the second, and that gain is counted. One that runs out of steps may have up to 50 meV left. The size correction (after Kumagai and Oba) uses a static permittivity of 12.6.", "Aligned by the mean electrostatic potential, HSE06's valence-band top lies 0.18 eV below r²SCAN's, and its conduction-band bottom 0.20 eV above r²SCAN's, whose gap is 1.28 eV with the supercell's settings. Unless it is said below, a deep level stays put while those edges move, so its depth changes by that edge's shift.", "With r²SCAN, VASP also relaxed the states that are stable or nearly so in a larger supercell, of 96 atoms whose images lie 13.9 Å apart, and corrected them likewise. That changed their energies by +0.02 eV at +2, 0.00 eV at +1, +0.01 eV at 0 and −0.03 eV at −1. The results include those changes, while the structures, the relaxation that follows a capture and any other state's energy are the first cell's. Counting from the valence-band top, the first cell alone gave (+2/+1) at 0.53 eV; (+1/0) at 0.96 eV.", "No negative state was found to be stable in the gap (though the crossing (0/−1) lies only 0.19 eV inside the conduction band).", "At a charge of +2, it has 4 As at 2.48 Å, where Al had 4 As at 2.45 Å. At a charge of +1, with one unpaired electron and 81% of the atoms' spin on five As, it has 4 As at 2.54 Å, where Al had 4 As at 2.45 Å. At a charge of 0, it has 4 As at 2.60 Å, where Al had 4 As at 2.45 Å.", "At a charge of −2 it or the atoms near it can rearrange, but the best such structure that was found misses being stable by 0.49 eV where it comes nearest: it has 3 As at 2.52 to 2.63 Å, where Al had 4 As at 2.45 Å, and lies 0.9 Å off the site.", "These energies put the crystal 3 meV per atom above its competing phases of other formulas, which is within the functional's error, so it is taken as level with them, which narrows the chemical potentials' range or fixes them.", "At a charge of 0 the defect can capture a hole from the valence-band top, which frees 0.97 eV. The atoms then move, by 1.6 amu^½ Å in mass-weighted distance, and give 0.10 eV to phonons, so the emission peaks at 0.87 eV. Of that relaxation, 0.03 eV is the correction for the cell's size, mostly for the ions' polarisation beyond it. The motion and its forces are only those within the cell. They relax too little within the cell for the phonons' energy to be told from noise, but by a classical estimate the band is 0.17 eV wide at half its height at 300 K. As it came, that energy is 25 meV, for a Huang–Rhys factor of 4.1, which is only for information. The two states' parabolas cross 1.8 eV up, which is the classical barrier to capture without light. Any error in HSE06's gap passes into these energies. With so little relaxation the barrier can't be told from noise either. In our tests in GaN, this method's emission peaks were 0.15 to 0.9 eV too low."]}, "run_times": {"this_property": ["Our DFT code, r²SCAN single point (8 atoms, 54 k-points): 5 s on 4 vCPUs (AMD EPYC).", "Our DFT code, HSE06 single point with band energies (8 atoms, 5×5×5 k-mesh, bands at 1 k-point): 34 s on 16 vCPUs (AMD EPYC).", "Our DFT code, r²SCAN single point with band energies (8 atoms, 5×5×5 k-mesh, bands at 4 k-points): 5 s on 4 vCPUs (AMD EPYC).", "Our DFT code, r²SCAN DFPT Γ-point phonons, permittivity and Born charges with their ground state (8 atoms, 128 k-points, 432-point k-mesh for the density and further k-points of its own for the field's response): 35 s on 16 vCPUs (AMD EPYC).", "pydefect, finite-size charge corrections, 19 runs: 1 to 3 s each on 4 vCPUs (AMD EPYC), summing to 40 s.", "Its runs, timed or not, include those on the perfect crystal, and any on an element, but not those behind its hull of competing phases."]}}